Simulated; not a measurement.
{"formula": "Cr2As", "space_group": "P-62m", "property": "dilute substitutional solute", "of": {"solute": "Ca"}, "method": {"name": "r²SCAN supercell, relaxed in a fixed cell and corrected for its strain", "program": "dft", "known_error": "In pure non-magnetic metals, plain r²SCAN missed 22 measured heats of solution by 0.13 eV on average and up to 0.5, 32 changes of volume by 0.6 Å³ and up to 3.8, with transition metals' the worst, and 18 bindings with a vacancy by 0.07 eV and up to 0.2, and all three heats at saturation were 0.3 to 0.7 eV too high; no compound was checked; no magnet was checked in this functional."}, "notes": ["One atom of Ca took the place of one of Cr or As in a ferrimagnetic supercell of 54 atoms that repeats every 9.9 Å, and the atoms were relaxed in the fixed cell. Each of four unlike sites was calculated.", "An element's sites are numbered in the order in which the structure lists them.", "The remaining notes are on the crystal's structure and ground state.", "A real form can lie above another if it is made at high pressure or temperature. DFT can also misrank two forms, as r²SCAN puts rutile above anatase, and hcp Co above bcc.", "r²SCAN puts the magnetic metals Cr, Fe and Co too low in energy beside many of their compounds, so one that has been made can seem unstable, most of all where that element is among its competing phases.", "r²SCAN can give a metal moments that are too large, or that the real one lacks, and can choose the wrong order.", "r²SCAN's large moments on Cr made several metals' volumes over 5% too large in our tests."], "caution": "The crystal's structure or ground state is in some doubt; see the notes after the results.", "structure": {"cell": {"a": 6.504, "c": 3.744}, "sites": [["Cr", "3f", 0.4007, 0, 0], ["Cr", "3g", 0.7495, 0, 0.5], ["As", "1a", 0, 0, 0], ["As", "2d", "1/3", "2/3", 0.5]], "relaxed_in": "r²SCAN", "starting_structure": "a calculated one from the Materials Project"}, "values": {"replaces": "Cr", "site": ["Cr", "3f", 0.4007, 0, 0], "heat_of_solution_from_its_element_eV": -1.14, "chemical_potential_of_the_replaced_atom_for_that_heat_from_its_element_eV": 0.0, "heat_of_solution_at_saturation_eV": 0.66, "change_of_volume_Å3_per_solute_atom": 13.2}, "ground_state": {"method": "r²SCAN", "program": "dft", "energy_above_hull_meV_per_atom": 89, "magnetic_order": "ferrimagnetic"}, "notes_on_the_results": {"notes": ["Its heat of solution on Cr1 is −1.14 eV, counted from fcc Ca (space group Fm-3m), so dissolving it gives off heat. By these energies the host lies above a mixture of other phases, and so can't grow in equilibrium. The conditions that those would set stand in for its growth, with a chemical potential, counted from the element at 0 K, of 0.00 eV for Cr. The heat would be 0.51 eV on Cr2, 2.89 eV on As2 and 3.70 eV on As1. At saturation the heat on Cr1 is 0.66 eV, with chemical potentials, counted from the elements at 0 K, of −1.80 eV for Ca and 0.00 eV for Cr, in equilibrium with elemental Cr, solid CrAs from the Materials Project and solid Ca₄As₃ from the Materials Project. The higher the heat at saturation, the less dissolves. The host lies 89 meV per atom above its competing phases of other formulas, and is taken as level with them for the chemical potentials, which is a convention: setting them by the host and some of those phases could move a heat by many times that much.", "With the Ca on Cr1, relaxing moves the nearest atoms: 5 As by 0.12 Å outwards on average; 6 Cr by 0.03 to 0.14 Å outwards. The Ca ends 0.19 Å off the site, and as nearest neighbours has 5 As at 2.82 to 2.86 Å and 8 Cr at 2.93 to 3.30 Å. By the cell's stress and the host's bulk modulus, each atom of Ca would swell the crystal by 13.2 Å³, or 87% of a mean atom's volume. For the fixed cell's strain, 0.04 eV has been taken off its energy there. For a large misfit, larger cells changed the heats by up to 0.2 eV in our three tests, and may change them by more. The Ca has next to no moment. It changes the crystal's net moment by −4.30 μB.", "On Cr2 the Ca would change the volume by +22.8 Å³, and has 4 As at 2.66 to 2.74 Å and 8 Cr at 2.95 to 3.09 Å. On As2 it would change the volume by +23.2 Å³, ends 0.56 Å off the site, and has 9 Cr at 2.74 to 3.09 Å and 1 As at 2.93 Å. On As1 it would change the volume by +17.6 Å³, ends 1.13 Å off the site, and has 9 Cr at 2.65 to 3.14 Å.", "No site between the atoms was calculated. Each cell was relaxed again after the Ca had been pushed 0.3 Å off its place, so that no symmetry could hold it. That lowered the cell's energy by 0.51 eV for the lone Ca on As1, and the results above are for that form. A lower form may still have been missed. Zero-point motion and the entropy of vibrations are left out.", "The remaining notes are on the crystal's structure and ground state.", "Another structure of this formula, a measured one (COD 9008330) in space group P4/nmm, lies 16 meV per atom below the crystal."]}, "run_times": {"this_property": ["Choice of a supercell: 3 s on 16 vCPUs (AMD EPYC).", "r²SCAN single point, 8 runs (spin-polarised): from 43 s (9 atoms, 1,050 k-points) to 12 min (54 atoms, 175 k-points) on 16 vCPUs, summing to 47 min.", "r²SCAN relaxation in a fixed cell, 13 runs (54 atoms, 3×3×3 k-mesh, spin-polarised): from 2.0 min (6 steps) to 9.9 min (9 steps) on 16 vCPUs (Intel Xeon), summing to 57 min.", "Together these used 28 vCPU-hours.", "Its runs, timed or not, include those on the perfect crystal, but not any shared ones behind its elements' energies and its competing phases."]}}